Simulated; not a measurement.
{"film": "amorphous In–Ga–Zn oxide (In:Ga:Zn = 2:1:1)", "defect": "one added H", "method": "Plane-wave PAW DFT in VASP 6.6.1, with the potentials In_d, Ga_d_GW, Zn, O and H, at 450 eV, in a periodic amorphous cell of about 72 metal atoms, made self-consistent at the one k-point (¼, ¼, ¼). Each run begins with a rough one in PBEsol, which in a charged cell gives a BRMIX warning, as it starts from neutral atoms. Every run is a single point at a structure that r²SCAN relaxed in our DFT code, in a cell that a learned potential had quenched. A defect's structure is a minimum from a search about one site. It needn't be the lowest there, nor its charge the stable one. The cell has one defect for about 100 O, and a uniform background cancels any charge. Its O are matched to the perfect film's by the least movement, which also names any vacant site, and a distance from the defect is from the nearest of that site and its H. The O K edge is the absorption of X-rays by one O's 1s electron, in the dipole approximation, as the mean of three polarisations. The cell is made self-consistent, without spin, with a whole 1s electron or half of one taken from that O and from the cell, in the meta-GGA r²SCAN or LAK. With that density held, the empty levels are found at four special k-points. A line's energy is its level, plus the cost in total energy of the whole hole in the same functional, plus one constant for each method, which puts crystalline ZnO's highest peak at 537.6 eV, the median of seven published spectra, which span 1.1 eV. Lines are Gaussians, 1 eV wide at half height, and there are no vibrations or excitations of a second electron. Everything is for 528 to 548 eV. The edge is where the cross-section first reaches 0.25 Mb, the mean energy is weighted by it, and a peak is a maximum that stands out by 3% of the highest. An initial-state shift is the depth of r²SCAN's 1s level with no hole, less the mean in the perfect cell. For that, the levels of the half of the atoms that lie furthest from the defect are aligned with the perfect cell's. The O is the hydroxyl's, or at a vacancy the one within 4 Å whose level the vacancy changes most, up or down. It's compared with the O at the same site of the perfect film. A film's spectrum would be the mean over all its O. The initial-state shifts aren't corrected for the charged defect's periodic images or background. In, Ga and Zn count as bonded to O within 2.65, 2.35 and 2.5 Å, and to H within 2.45, 2.2 and 2.25, and H to O within 1.3.", "film's_making": "The film is modelled by 8 cubic, periodic and stoichiometric cells of 171 atoms, with no surface and no hydrogen of their own. A learned potential cooled each from a melt, at 10 K/ps from 1,900 to 700 K, at no pressure. r²SCAN relaxed the cells to zero pressure, though a cube keeps a shear stress of about 1 GPa, and aged them: it put a vacancy (neutral, and +2) or a proton at each O, or a hydride beside each metal atom, relaxed, undid that and relaxed again, and kept any form that was over 0.04 eV lower with no O–O or metal–metal bond. A wider search can still find lower ones. A sputtered or ALD film isn't made so, and its structure may differ.", "known_errors": "At three sites in r²SCAN with a whole hole, a 3×3×3 mesh in place of the four k-points changed the cross-section by 1% on average, and moved the edge and peaks by at most 0.1 eV, though a faint peak can come or go. No larger cell was tried, and no second code has repeated a spectrum.", "lab_check": "Six measured peaks of crystalline β-Ga₂O₃, In₂O₃ and Mg(OH)₂ were compared with our nearest ones. On the scale that we had fixed beforehand, from the highest peaks of ZnO and MgO, r²SCAN's with a whole hole were 1.0 eV off on average, or 30% of the peaks' spacing, which misses our bar of 15%. That matched different peaks of MgO, so after seeing the spectra we set the scale here on ZnO alone. On it the miss is 0.5 eV (15%) with a whole hole in either functional, which is no fresh test. Half a hole does as well on the oxides, but gives no separate first peak in the hydroxide. The heights weren't checked, and we found no measured spectrum of a film like these or of a defect.", "series": "O K edges: added H atoms in amorphous In–Ga–Zn oxide (In:Ga:Zn = 2:1:1)", "cell": {"name": "cell 4, site 151", "atoms_with_no_defect": "In36 Ga18 Zn18 O99", "side_Å": 13.0, "film's_density_g/cm³": 6.1}, "charge": "+1", "hydrogen_is": "a hydroxyl", "atoms_within_4_Å_of_the_defect_or_described_below,_by_their_numbers_in_this_cell,_xyz_in_Å": "H 171: 0.00 0.00 0.00; O 157: -0.68 -0.66 0.30; O 109: 1.31 1.18 -0.16; Zn 58: -0.41 -0.11 2.21; Zn 61: -0.18 2.01 -1.17; In 6: 0.44 -2.53 -0.40; O 102: 2.29 -1.51 0.18; Ga 48: 2.76 0.09 -0.57; O 112: -0.12 1.84 2.28; In 12: -2.98 -0.27 -0.29; O 79: -2.26 1.17 -1.64; O 100: 0.13 0.99 -2.93; Zn 69: 1.63 2.23 1.43; O 151: 1.06 -0.80 3.17; Ga 46: 1.23 -0.49 -3.22; Ga 52: -1.67 2.62 1.56; O 91: -2.99 1.36 1.17; O 94: 0.67 -2.18 -2.64; O 147: -1.33 3.35 -0.09; O 81: -1.46 -3.09 -1.23; O 88: 2.80 -0.10 -2.41; O 162: 0.88 -3.29 1.47; Ga 42: -1.67 0.76 -3.42; O 150: -1.94 -0.50 3.38; Ga 39: 2.49 -2.34 1.95; O 165: -3.36 -1.83 1.01", "O": "atom 157", "is": "a hydroxyl's O", "neighbours_(and_how_many_O_each_metal_has)": "Zn at 2.01 Å (4 O), In at 2.29 Å (6 O), In at 2.40 Å (5 O); H at 0.993 Å", "from_the_defect_Å": 0.99, "in_the_perfect_film": "Zn at 1.95 Å (4 O), In at 2.22 Å (5 O), In at 2.22 Å (6 O), Zn at 2.34 Å (5 O)", "moved_from_there_Å": 0.38, "initial-state_shift_in_r²SCAN_eV": 1.18, "of_which_the_change_from_the_perfect_film_eV": 0.96, "absorption_in_the_perfect_film": {"cross-section_in_Mb_at_every_0.5_eV_from_528_eV": {"r²SCAN, whole hole": "0.00 0.00 0.00 0.00 0.00 0.02 0.07 0.18 0.44 0.78 1.03 1.21 1.08 0.89 0.81 0.72 0.66 0.67 0.72 0.81 0.80 0.68 0.56 0.46 0.41 0.40 0.42 0.41 0.40 0.36 0.27 0.24 0.27 0.26 0.23 0.23 0.25 0.27 0.26 0.26 0.29", "r²SCAN, half a hole": "0.00 0.00 0.00 0.00 0.02 0.06 0.13 0.27 0.47 0.70 1.00 1.15 1.11 1.08 0.99 0.89 0.78 0.78 0.92 1.10 1.07 0.90 0.72 0.61 0.56 0.57 0.56 0.54 0.50 0.39 0.32 0.33 0.32 0.27 0.26 0.28 0.29 0.28 0.27 0.29 0.34", "LAK, whole hole": "0.00 0.00 0.00 0.00 0.01 0.03 0.07 0.19 0.47 0.80 1.06 1.21 1.06 0.87 0.78 0.68 0.63 0.64 0.70 0.78 0.76 0.63 0.53 0.44 0.40 0.39 0.40 0.40 0.39 0.36 0.28 0.24 0.26 0.25 0.22 0.23 0.25 0.26 0.26 0.26 0.28"}, "peaks_in_eV_(and_Mb)": {"r²SCAN, whole hole": "533.5 (1.21), 537.7 (0.83)", "r²SCAN, half a hole": "533.5 (1.15), 537.7 (1.11)", "LAK, whole hole": "533.5 (1.21), 537.7 (0.80)"}, "edge_eV": {"r²SCAN, whole hole": 531.68, "r²SCAN, half a hole": 531.45, "LAK, whole hole": 531.64}, "mean_energy_eV": {"r²SCAN, whole hole": 537.71, "r²SCAN, half a hole": 537.86, "LAK, whole hole": 537.65}}, "absorption_with_the_defect": {"cross-section_in_Mb_at_every_0.5_eV_from_528_eV": {"r²SCAN, whole hole": "0.00 0.00 0.00 0.00 0.00 0.00 0.00 0.00 0.01 0.03 0.11 0.32 0.63 0.85 1.06 1.09 0.93 0.83 0.84 0.90 0.94 1.04 1.23 1.25 1.06 0.85 0.63 0.46 0.38 0.39 0.38 0.33 0.33 0.32 0.30 0.32 0.29 0.23 0.20 0.20 0.25", "r²SCAN, half a hole": "0.00 0.00 0.00 0.00 0.00 0.00 0.00 0.01 0.03 0.07 0.17 0.33 0.49 0.67 0.82 0.88 0.88 0.83 0.84 0.85 0.80 0.84 1.05 1.26 1.39 1.42 1.21 0.87 0.72 0.65 0.53 0.48 0.44 0.40 0.43 0.41 0.32 0.26 0.24 0.27 0.32", "LAK, whole hole": "0.00 0.00 0.00 0.00 0.00 0.00 0.00 0.00 0.01 0.03 0.09 0.28 0.60 0.83 1.04 1.13 0.99 0.86 0.84 0.88 0.92 1.02 1.18 1.21 1.03 0.83 0.64 0.47 0.38 0.37 0.39 0.34 0.32 0.32 0.30 0.31 0.30 0.24 0.20 0.20 0.22"}, "peaks_in_eV_(and_Mb)": {"r²SCAN, whole hole": "535.3 (1.11), 539.3 (1.28)", "r²SCAN, half a hole": "535.7 (0.89), 540.3 (1.43)", "LAK, whole hole": "535.4 (1.13), 539.3 (1.23)"}, "edge_eV": {"r²SCAN, whole hole": 533.37, "r²SCAN, half a hole": 533.25, "LAK, whole hole": 533.45}, "mean_energy_eV": {"r²SCAN, whole hole": 538.96, "r²SCAN, half a hole": 539.61, "LAK, whole hole": 538.98}}, "change_from_the_perfect_film_eV": {"edge": {"r²SCAN, whole hole": 1.69, "r²SCAN, half a hole": 1.8, "LAK, whole hole": 1.81}, "mean energy": {"r²SCAN, whole hole": 1.25, "r²SCAN, half a hole": 1.75, "LAK, whole hole": 1.32}}, "run_times": ["r²SCAN ground state, with core levels and field gradients, in VASP, 2 runs (171 to 172 atoms): 359 to 772 s each on 16 vCPUs (AMD EPYC).", "r²SCAN single point with a core hole, and its absorption at that density, in VASP, 2 runs (171 to 172 atoms): 1,813 to 1,857 s each on 16 vCPUs (AMD EPYC).", "r²SCAN single point with half a core hole, and its absorption at that density, in VASP, 2 runs (171 to 172 atoms): 1,904 to 2,197 s each on 16 vCPUs (AMD EPYC).", "LAK single point with a core hole, and its absorption at that density, in VASP, 2 runs (171 to 172 atoms): 2,319 to 2,325 s each on 16 vCPUs (AMD EPYC).", "LAK ground state, with core levels and field gradients, in VASP, 2 runs (171 to 172 atoms): 626 to 632 s each on 16 vCPUs (AMD EPYC, Intel Xeon)."]}